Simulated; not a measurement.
{"formula": "LiIn2GaF6", "space_group": "Fm-3m", "property": "Bader charges", "method": {"name": "r²SCAN, with Bader's analysis of the density", "program": "our DFT code", "known_error": "In our tests on over 100 crystals, our DFT code's and VASP's mean charges of an element differed by 0.01 e in the median, and by about 0.3 e at most, in perchlorates, where our DFT code's match a calculation with all the electrons."}, "notes": ["A Bader charge is not an oxidation state: in a salt it's usually smaller, and in an alloy it also counts how the atoms share the space.", "Our own script averages the atoms' charges, and gives any maximum of the density on a bond between two like atoms of a non-metal or metalloid to those atoms.", "The remaining notes are on the crystal's structure and ground state.", "The gap of a halide in r²SCAN is typically 25 to 35% too narrow, by our tests."], "values": {"mean_charges_e": {"Li": 0.94, "In": 0.95, "Ga": 2.17, "F": -0.84}, "mean_basin_volumes_Å3": {"Li": 3.5, "In": 22.9, "Ga": 6.5, "F": 13.6}}, "structure": {"cell": {"a": 8.187}, "sites": [["Li", "4a", 0, 0, 0], ["In", "8c", 0.25, 0.25, 0.25], ["Ga", "4b", 0.5, 0.5, 0.5], ["F", "24e", 0.266, 0, 0]], "relaxed_in": "r²SCAN", "starting_structure": "a calculated one from the Alexandria database"}, "ground_state": {"method": "r²SCAN", "program": "our DFT code", "energy_above_hull_meV_per_atom": 64, "magnetic_order": "none"}, "run_times": {"this_property": ["Our DFT code, r²SCAN single point with Bader charges (10 atoms, 7×7×7 k-mesh): 9 s on 4 vCPUs (Intel Xeon)."]}}